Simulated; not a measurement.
{"formula": "MgMn6Sn6", "space_group": "P6/mmm", "property": "Mössbauer parameters", "of": {"nucleus": "119Sn"}, "method": {"name": "r²SCAN", "program": "dft", "known_error": "In our tests its isomer shifts missed 27 measured ones by 0.12 mm/s on average, and its splittings were typically a quarter off, and too large for tin(II)."}, "notes": ["The parameters are for atoms at rest. Velocities are for the γ ray of 23.87 keV. The splitting has the sign of eQVzz, for the excited level's tabulated quadrupole moment Q of −132 mb (Stone, IAEA, INDC(NDS)-0833, 2021). A site's number counts its element's sites in the structure's order.", "The hyperfine field rests on the calculated magnetic order, leaves out its orbital and dipolar parts, and isn't given as a value. At Sb in Pd₂MnSb it was 15% too large (Phys. Rev. C 13, OSTI 7362589).", "The isomer shift is against CaSnO₃ or SnO₂, from the density at the nucleus by a straight line that is fitted to the measured shifts of 27 sites. How well it ranks similar crystals hasn't been tested.", "Spin–orbit coupling is left out, which can move the gradients at and beside Sn. In our tests it moved some heavy elements' by next to nothing, and Bi's in Bi₂Se₃ by over half.", "The gradients are those of the magnetic state, whose order, uneven filling of the orbitals or slight distortion can give a site a gradient or an asymmetry that the structure's symmetry forbids.", "Where the asymmetry is near 1, the signs and Vzz's axis say little.", "A range runs over a site's atoms, which the magnetic state makes differ.", "The remaining notes are on the crystal's structure and ground state.", "r²SCAN puts grey tin, the reference for Sn, about 0.1 eV per atom too far below white tin, the metal (against the real difference in Mehl et al., arXiv:2010.07168). So a metal's formation energy can be about 0.1 eV too high for each Sn atom, as our fit to measured intermetallics also finds, with a wide scatter. That changes its energy above the hull only where elemental Sn is a competing phase.", "r²SCAN can give a metal moments that are too large, or that the real one lacks, and can choose the wrong order.", "r²SCAN's large moments on Mn made several metals' volumes over 5% too large in our tests."], "caution": "The crystal's structure or ground state is in some doubt; see the notes after the results.", "structure": {"cell": {"a": 5.631, "c": 9.034}, "sites": [["Mg", "1a", 0, 0, 0], ["Mn", "6i", 0.5, 0, 0.2492], ["Sn", "2c", "1/3", "2/3", 0], ["Sn", "2d", "1/3", "2/3", 0.5], ["Sn", "2e", 0, 0, 0.329]], "relaxed_in": "r²SCAN", "starting_structure": "a calculated one from the Materials Project"}, "values": {"sites": {"Sn1": {"isomer_shift_mm_per_s": {"from": 1.86, "to": 1.88}, "quadrupole_splitting_mm_per_s": {"from": 1.64, "to": 1.7}, "Vzz_1e21_V_per_m2": {"from": -20.5, "to": -19.3}, "asymmetry": {"from": 0.1, "to": 0.41}, "Vzz_axis": "along c", "contact_hyperfine_field_T": null}, "Sn2": {"isomer_shift_mm_per_s": {"from": 2.02, "to": 2.05}, "quadrupole_splitting_mm_per_s": 1.66, "Vzz_1e21_V_per_m2": -19.6, "asymmetry": 0.34, "Vzz_axis": "along c", "contact_hyperfine_field_T": null}, "Sn3": {"isomer_shift_mm_per_s": 1.97, "quadrupole_splitting_mm_per_s": -0.45, "Vzz_1e21_V_per_m2": 4.95, "asymmetry": 0.81, "Vzz_axis": "along c (along its bonds to Mg and Sn)", "contact_hyperfine_field_T": null}}, "mean_isomer_shift_mm_per_s": 1.96}, "ground_state": {"method": "r²SCAN", "program": "dft", "energy_above_hull_meV_per_atom": 25, "magnetic_order": "antiferromagnetic"}, "notes_on_the_results": {"notes": ["At Sn1 the calculation gives a contact hyperfine field of size 4.0 to 10.7 T.", "At Sn2 the calculation gives a contact hyperfine field of size 5.6 to 10.7 T.", "At Sn3 the calculation gives a contact hyperfine field of size 1.4 T.", "By Löwdin's projections, Sn1's valence shell holds 1.55 s and 3.42 p electrons, of which the p orbital along the axis of Vzz holds 1.29 electrons, and the two across it 1.07 each on average; Sn2's valence shell holds 1.56 s and 2.88 p electrons, of which the p orbital along the axis of Vzz holds 1.16 electrons, and the two across it 0.86 each on average; Sn3's valence shell holds 1.59 s and 3.18 p electrons, of which the p orbital along the axis of Vzz holds 1.02 electrons, and the two across it 1.08 each on average. These counts move charge from anions to cations, so they compare only between sites with like neighbours, and to about 0.03 electron. In our tests such counts followed large changes of a gradient, but not always those of about 10%. In a few test crystals an s electron was worth about +3.6 mm/s of shift, and a p electron −0.4.", "The remaining notes are on the crystal's structure and ground state.", "In its magnetic order, a distortion strains the crystal by up to 0.3% and shifts atoms by up to 0.07 Å, which is averaged out in the structure that is given."]}, "run_times": {"this_property": ["r²SCAN single point with electric field gradients, 2 runs (26 atoms, spin-polarised): 2.5 min (120 k-points) and 4.2 min (224 k-points) on 16 vCPUs (AMD EPYC).", "r²SCAN single point (26 atoms, 300 k-points, spin-polarised): 6.0 min on 16 vCPUs (AMD EPYC).", "Together these used 3.4 vCPU-hours."]}}